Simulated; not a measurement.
{"formula": "CuZnCoF6", "space_group": "C2/c", "property": "band gap", "method": {"name": "HSE06, without phonons or spin–orbit coupling", "program": "dft", "known_error": "In our tests on 44 magnetic insulators of 3d metals, HSE06 missed the measured gap, mostly an edge of absorption, by 0.7 eV on average, and was usually too wide."}, "notes": ["Whether the gap is direct is judged in the zone of the magnetic cell, which is twice as large as the crystal's primitive cell and folds its bands.", "Excitations within a partly filled d shell can absorb light far below this gap.", "The remaining notes are on the crystal's structure and ground state.", "r²SCAN+U can choose the wrong magnetic order, or give one to a crystal that really has none."], "caution": "The crystal's structure or ground state is in some doubt; see the notes after the results.", "structure": {"cell": {"a": 5.088, "b": 9.118, "c": 8.843, "beta": 91.4}, "sites": [["Cu", "4a", 0, 0, 0], ["Zn", "4e", 0, 0.3217, 0.25], ["Co", "4e", 0, 0.653, 0.25], ["F", "8f", 0.1622, 0.1492, 0.3767], ["F", "8f", 0.1791, 0.4908, 0.3724], ["F", "8f", 0.1809, 0.1849, 0.8648]], "relaxed_in": "r²SCAN+U (U = 2.3 eV on Co)", "starting_structure": "a calculated one from the Alexandria database"}, "values": {"band_gap_eV": 3.33, "gap_type": "direct", "least_direct_gap_eV": 3.33, "sizes_of_the_largest_moments_within_atomic_spheres_μB": {"Co": 2.63, "Cu": 0.84}}, "ground_state": {"method": "r²SCAN+U", "program": "dft", "energy_above_hull_meV_per_atom": 49, "band_gap_eV": 1.14, "magnetic_order": "antiferromagnetic", "kind_of_order_is_decided_in_this_method": false}, "notes_on_the_results": {"notes": ["The remaining notes are on the crystal's structure and ground state.", "The crystal's relaxation began in space group P-31c with 18 atoms in the primitive cell, and didn't keep that symmetry.", "The magnetic order is undecided, since the lowest states are too close to rank with confidence."]}, "run_times": {"this_property": ["HSE06 single point with band energies (36 atoms, 16 k-points, bands at 4 k-points, spin-polarised): 2.1 min on 16 vCPUs (AMD EPYC)."]}}